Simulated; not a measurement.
{"formula": "CsZn4Sb3O12", "space_group": "R3", "property": "spin–orbit splittings at the band edges", "method": {"name": "r²SCAN with spin–orbit coupling", "program": "dft", "known_error": "In our tests on 11 semiconductors with no atom heavier than tellurium, r²SCAN's split-off energies were typically 5% under the measured ones (in Carrier and Wei, arXiv:cond-mat/0403409), while its gaps are usually too narrow, and its spin splittings have had only one test against measurement (Sakano et al., arXiv:1205.3005)."}, "notes": ["The bands, and so the gap, were made self-consistent with spin–orbit coupling, with no atom moved.", "Coordinates of k are in the reciprocal axes of the conventional cell.", "The remaining notes are on the crystal's structure and ground state.", "The gap of an oxide of Zn, Cd, In or tetravalent Sn in r²SCAN is often half the real one."], "structure": {"cell": {"a": 11.005, "c": 7.337}, "sites": [["Cs", "3a", 0, 0, 0.0003], ["Zn", "3a", 0, 0, 0.4889], ["Zn", "9b", 0.1147, 0.3638, 0.8996], ["Sb", "9b", 0.0189, 0.5737, 0.1427], ["O", "9b", 0.0145, 0.6076, 0.6427], ["O", "9b", 0.0546, 0.181, 0.3448], ["O", "9b", 0.1185, 0.3774, 0.6319], ["O", "9b", 0.1792, 0.6977, 0.3105]], "relaxed_in": "r²SCAN", "starting_structure": "a guess, made by putting other elements into another crystal's structure, and relaxing or resizing it with learned potentials"}, "values": {"r²SCAN_gap_without_the_coupling_eV": 2.35, "r²SCAN_gap_with_the_coupling_eV": 2.34, "valence_top_at": "zone-boundary point k = (0, 1, 0.5)", "conduction_bottom_at": "Γ", "valence_spin_splitting_meV": 0, "valence_spin_splitting_coefficient_α_eV_Å": "under 0.05", "conduction_spin_splitting_meV": 0, "conduction_spin_splitting_coefficient_α_eV_Å": "under 0.05"}, "ground_state": {"method": "r²SCAN", "program": "dft", "energy_above_hull_meV_per_atom": 1, "magnetic_order": "none"}, "notes_on_the_results": {"notes": ["Without the coupling, neither edge is a threefold level that lies clear of the other bands, so no split-off energy is given.", "Spins at the valence edge: the band's two branches lie within 1 meV of each other. Near the zone-boundary point k = (0, 1, 0.5) they have no splitting that is linear in k, or one with a coefficient under 0.05 eV Å. The fit gives about 0.021, which is too small to be resolved here.", "Spins at the conduction edge: the band's two branches lie within 1 meV of each other. Near Γ they have no splitting that is linear in k, or one with a coefficient under 0.05 eV Å. The fit gives about 0.005, which is too small to be resolved here."]}, "run_times": {"this_property": ["r²SCAN+SOC single point with band energies (20 atoms, 32 k-points, with a search for the band edges over many further k-points): 2.1 min on 16 vCPUs (Intel Xeon)."]}}